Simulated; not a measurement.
{"formula": "Nb2MnCo3", "space_group": "R-3m", "property": "plasma frequency and Fermi velocity", "method": {"name": "r²SCAN", "program": "The DFT code and BoltzTraP2 26.3.1", "known_error": "In our tests on 28 metals, its plasma frequencies missed the measured ones by 13% in the median and were mostly too high, most of all in the magnets Fe and FeSn, at 1.7 and 2.6 times the measured."}, "notes": ["BoltzTraP2 interpolated the bands from 960 irreducible k-points. The sums over the Fermi surface are at 300 K, without spin–orbit coupling, averaged over magnetic domains. The plasma frequency is Drude's, unscreened. All electrons are taken to have one mean free path λ, which isn't calculated. Correlations that make electrons heavier are left out.", "These are the figures of the magnetic order that is given, and can change much with that order.", "The remaining notes are on the crystal's structure and ground state.", "r²SCAN puts the magnetic metals Cr, Fe and Co too low in energy beside many of their compounds, so one that has been made can seem unstable, most of all where that element is among its competing phases.", "r²SCAN can give a metal moments that are too large, or that the real one lacks, and can choose the wrong order."], "caution": "The crystal's structure or ground state is in some doubt; see the notes after the results.", "values": {"plasma_frequency_eV": 1.81, "rms_fermi_velocity_1e5_m_per_s": 1.36, "resistivity_times_mean_free_path_1e-16_ohm_m2": 22.6, "lowest_plasma_frequency_eV": 1.72, "highest_plasma_frequency_eV": 1.86, "resistivity_times_mean_free_path_along_best_axis_1e-16_ohm_m2": 22.0, "resistivity_times_mean_free_path_along_worst_axis_1e-16_ohm_m2": 24.1}, "structure": {"cell": {"a": 4.859, "c": 11.618}, "sites": [["Nb", "6c", 0, 0, 0.3738], ["Mn", "3a", 0, 0, 0], ["Co", "9d", 0.5, 0, 0.5]], "relaxed_in": "r²SCAN", "starting_structure": "a calculated one from the Alexandria database"}, "ground_state": {"method": "r²SCAN", "program": "dft", "energy_above_hull_meV_per_atom": 122, "magnetic_order": "antiferromagnetic", "kind_of_order_is_decided_in_this_method": false}, "notes_on_the_results": {"notes": ["The plasma frequency is 1.86 eV in the ab plane and 1.72 along c, with a root mean square of 1.81. On their own k-mesh, these sums have 0.90 states per eV and atom at the Fermi level.", "The resistivity times λ is 22.0 × 10⁻¹⁶ Ω m² in the ab plane and 24.1 along c, with a harmonic mean of 22.6.", "The remaining notes are on the crystal's structure and ground state.", "The magnetic order is undecided, since the lowest states are too close to rank with confidence.", "In its magnetic order, a distortion strains the crystal by up to 1.7% and shifts atoms by up to 0.05 Å, which is averaged out in the structure that is given."]}, "run_times": {"this_property": ["r²SCAN single point with band energies, 7 runs (12 atoms, 500 k-points, spin-polarised): from 46 s (bands at 141 k-points) to 86 s (bands at 320 k-points) on 16 vCPUs (AMD EPYC), summing to 8.0 min.", "BoltzTraP2, band interpolation and Boltzmann transport, 3 runs (12 atoms, 18 bands): from 7 s (141 irreducible k-points) to 11 s (960 irreducible k-points) on 4 vCPUs (AMD EPYC), summing to 25 s.", "Together these used 2.2 vCPU-hours."]}}